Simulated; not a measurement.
{"formula": "Rb2CuTaSe4", "space_group": "Fddd", "property": "point defect", "of": {"defect": "Cu vacancy"}, "method": {"name": "HSE06 supercell at one k-point, with the atoms held where r²SCAN+rVV10 left them after a search in PBEsol, and corrected for its size", "program": "VASP 6.6.1, with our DFT code for the band gap and the permittivities, and pydefect 0.10.1 for the correction", "known_error": "This sort of defect wasn't checked systematically, but donors' levels deeper than 0.1 eV were 0.3 eV from measured ones on average, and anion vacancies' 0.5 eV; it binds localised holes less deeply than our study in r²SCAN, by up to 2 eV in the widest gaps."}, "notes": ["Charges from +1 to −1 were calculated, in a supercell of 48 atoms whose images lie 11.0 Å apart. There, at one mean-value k-point, away from Γ, VASP relaxed six defect structures with PBEsol, and then, with r²SCAN+rVV10, the best at each charge that the defect held. A relaxation stops, often at its first step in the second functional, once it is predicted to gain under 4 meV more in the first or 8 meV in the second, and that gain is counted. One that runs out of steps may have up to 50 meV left. The size correction (after Kumagai and Oba) uses a static permittivity of 6.3 to 7.5 by axis.", "The remaining notes are on the crystal's structure and ground state.", "r²SCAN+rVV10 puts Cu's and Ag's filled d levels too high, so such a compound's gap is typically 0.6 to 1.1 eV too narrow, and can close."], "caution": "Some of these results are doubtful; see the notes after them.", "structure": {"origin_choice": 2, "cell": {"a": 5.737, "b": 13.816, "c": 24.436}, "sites": [["Rb", "16g", 0.125, 0.125, 0.4457], ["Cu", "8a", 0.125, 0.125, 0.125], ["Ta", "8b", 0.125, 0.125, 0.625], ["Se", "32h", 0.1198, 0.2747, 0.9314]], "relaxed_in": "r²SCAN+rVV10", "starting_structure": "a measured one from the Crystallography Open Database"}, "values": {"host_band_gap_eV": 2.91, "stable_charges": [1, -1], "further_charges_may_be_stable": true, "transition_levels": [{"charges": "+1/-1", "above_valence_band_eV": 0.43, "below_conduction_band_eV": 2.47}]}, "ground_state": {"method": "r²SCAN+rVV10", "program": "our DFT code", "energy_above_hull_meV_per_atom": 0, "magnetic_order": "none"}, "notes_on_the_results": {"notes": ["VASP then ran HSE06 on three of the defect's structures and on the perfect cell, with the atoms held. Those are the states that were stable in r²SCAN or might become so, and the hybrid hasn't tested any other charge. The valence-band top is the perfect cell's highest level, moved by r²SCAN's step from its k-point to the true top, and the gap of 2.9 eV is HSE06's by our DFT code. These values leave out spin–orbit coupling, which narrows the ground state's gap by 0.04 eV.", "As the Fermi level rises through the gap, the defect's charge goes from +1 to −1. (+1/−1) lies 0.43 eV above the valence-band top and 2.47 eV below the conduction-band bottom. It takes more than one electron at once, but there the charge 0 lies 0.07 eV higher, so near that a negative U isn't shown.", "Counting from the valence-band top, the study from r²SCAN+rVV10's energies, in the same gap, has (0/−1) at 0.65 eV. That study's energy at a charge of 0 isn't plain r²SCAN's, whose self-interaction tends to spread a carrier. The trapped hole's energy is taken from its orbital, as calculated in the same structure without that carrier.", "At a charge of −1, its 4 nearest Se (at first 2.44 Å away) move about 0.05 Å outwards, and its 2 nearest Ta (at first 2.87 Å away) move about 0.05 Å outwards. At a charge of +1, its 4 nearest Se (at first 2.44 Å away) move by up to 0.3 Å outwards and 0.6 Å inwards, and its 2 nearest Ta (at first 2.87 Å away) move about 0.15 Å inwards, and two Se have formed a bond of 2.45 Å.", "With self-interaction taken out, the study in r²SCAN traps a hole 0.65 eV from the valence-band top, at a charge of 0. Methods can differ by half an eV or more on such a carrier, even on one structure.", "No starting structure put a second hole into the first one's distortion, so a state with two may lie lower than any here, which would deepen its level or add one.", "HSE06 often makes so wide a gap too narrow, by a few tenths of an eV or, in the widest, by over 2 eV, so levels may lie further from one edge or both than is given, and one just inside the true gap may be missed."]}, "run_times": {"this_property": ["Our DFT code, r²SCAN single point, 2 runs (16 atoms): 17 s (20 k-points) and 29 s (80 k-points) on 4 vCPUs (AMD EPYC).", "Our DFT code, r²SCAN single point with band energies, 2 runs (16 atoms, 20 k-points): 12 s (bands at 27 k-points) and 17 s (bands at 64 k-points) on 16 vCPUs (AMD EPYC).", "Our DFT code, HSE06 single point with band energies (16 atoms, 24 k-points, bands at 4 k-points): 3.4 min on 16 vCPUs (Intel Xeon).", "Our DFT code, r²SCAN single point with band energies (16 atoms, 75 k-points, bands at 4 k-points): 32 s on 4 vCPUs (Intel Xeon).", "Our DFT code, r²SCAN DFPT Γ-point phonons, permittivity and Born charges with their ground state (16 atoms, 40 k-points, further k-points of its own for the field's response): 76 s on 16 vCPUs (Intel Xeon).", "pydefect, finite-size charge corrections, 13 runs: 2 to 4 s each on 4 vCPUs (AMD EPYC), summing to 36 s.", "Its runs, timed or not, include those on the perfect crystal, and the semilocal search for the defect's structures."]}}